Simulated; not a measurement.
{"formula": "Cs2Cu3CrF12", "space_group": "R-3m", "property": "Bader charges", "method": {"name": "r²SCAN+U (U = 3 eV on Cu and 1 eV on Cr), with Bader's analysis of the density", "program": "our DFT code", "known_error": "In our tests on over 100 crystals, our DFT code's and VASP's mean charges of an element differed by 0.01 e in the median, and by about 0.3 e at most, in perchlorates, where our DFT code's match a calculation with all the electrons."}, "notes": ["A Bader charge is not an oxidation state: in a salt it's usually smaller, and in an alloy it also counts how the atoms share the space.", "Our own script averages the atoms' charges, and gives any maximum of the density on a bond between two like atoms of a non-metal or metalloid to those atoms.", "The remaining notes are on the crystal's structure and ground state.", "In our tests on five chlorides and bromides, the gap in r²SCAN with a U was up to 1.5 eV too narrow. We have tested no fluoride, whose gap may be several eV too narrow.", "r²SCAN+U can choose the wrong magnetic order, or give one to a crystal that really has none."], "caution": "The crystal's structure or ground state is in some doubt; see the notes after the results.", "structure": {"cell": {"a": 7.053, "c": 19.555}, "sites": [["Cs", "6c", 0, 0, 0.3849], ["Cu", "9d", 0.5, 0, 0.5], ["Cr", "3a", 0, 0, 0], ["F", "18h", 0.1235, 0.8765, 0.9469], ["F", "18h", 0.1305, 0.8695, 0.1889]], "relaxed_in": "r²SCAN+U (U = 3 eV on Cu and 1 eV on Cr)", "starting_structure": "a guess, made by putting other elements into another crystal's structure, and relaxing or resizing it with learned potentials"}, "values": {"mean_charges_e": {"Cs": 0.95, "Cu": 1.46, "Cr": 2.32, "F": -0.72}, "mean_basin_volumes_Å3": {"Cs": 37.7, "Cu": 9.0, "Cr": 6.3, "F": 14.3}}, "ground_state": {"method": "r²SCAN+U", "program": "our DFT code", "energy_above_hull_meV_per_atom": 0, "magnetic_order": "ferrimagnetic"}, "notes_on_the_results": {"notes": ["The remaining notes are on the crystal's structure and ground state.", "In its magnetic order, a distortion strains the crystal by up to 0.2% and shifts atoms by up to 0.01 Å, which is averaged out in the structure that is given."]}, "run_times": {"this_property": ["Our DFT code, r²SCAN+U single point with Bader charges (18 atoms, 135 k-points, spin-polarised): 61 s on 16 vCPUs (Intel Xeon)."]}}